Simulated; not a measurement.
{"formula": "Fe2CuGe2", "space_group": "Pmma", "property": "plasma frequency and Fermi velocity", "method": {"name": "r²SCAN", "program": "The DFT code and BoltzTraP2 26.3.1", "known_error": "In our tests on 28 metals, its plasma frequencies missed the measured ones by 13% in the median and were mostly too high, most of all in the magnets Fe and FeSn, at 1.7 and 2.6 times the measured."}, "notes": ["BoltzTraP2 interpolated the bands from 6714 irreducible k-points. The sums over the Fermi surface are at 300 K, without spin–orbit coupling. The plasma frequency is Drude's, unscreened. All electrons are taken to have one mean free path λ, which isn't calculated. Correlations that make electrons heavier are left out.", "These are the figures of the magnetic order that is given, and can change much with that order.", "The remaining notes are on the crystal's structure and ground state.", "r²SCAN puts the magnetic metals Cr, Fe and Co too low in energy beside many of their compounds, so one that has been made can seem unstable, most of all where that element is among its competing phases.", "r²SCAN can give a metal moments that are too large, or that the real one lacks, and can choose the wrong order."], "caution": "The crystal's structure or ground state is in some doubt; see the notes after the results.", "values": {"plasma_frequency_eV": 2.19, "rms_fermi_velocity_1e5_m_per_s": 2.94, "resistivity_times_mean_free_path_1e-16_ohm_m2": 34.0, "lowest_plasma_frequency_eV": 2.06, "highest_plasma_frequency_eV": 2.28, "resistivity_times_mean_free_path_along_best_axis_1e-16_ohm_m2": 31.0, "resistivity_times_mean_free_path_along_worst_axis_1e-16_ohm_m2": 38.6}, "structure": {"cell": {"a": 4.918, "b": 3.97, "c": 6.92}, "sites": [["Fe", "2a", 0, 0, 0], ["Fe", "2e", 0.25, 0, 0.3447], ["Cu", "2d", 0, 0.5, 0.5], ["Ge", "2e", 0.25, 0, 0.6913], ["Ge", "2f", 0.25, 0.5, 0.1356]], "relaxed_in": "r²SCAN", "starting_structure": "a measured one from the Crystallography Open Database"}, "ground_state": {"method": "r²SCAN", "program": "dft", "energy_above_hull_meV_per_atom": 52, "magnetic_order": "antiferromagnetic"}, "notes_on_the_results": {"notes": ["The plasma frequency is 2.28 eV along c, 2.23 along b and 2.06 along a, with a root mean square of 2.19.", "The resistivity times λ is 31.0 × 10⁻¹⁶ Ω m² along c, 33.2 along a and 38.6 along b, with a harmonic mean of 34.0.", "The remaining notes are on the crystal's structure and ground state.", "Against the structure on which the magnetic orders were first compared, the lowest one's relaxation strains the crystal by up to 2.6% and shifts atoms by up to 0.12 Å."]}, "run_times": {"this_property": ["r²SCAN single point with band energies, 37 runs (20 atoms, 320 k-points, spin-polarised): from 41 s (bands at 60 k-points) to 2.5 min (bands at 339 k-points) on 16 vCPUs, summing to 66 min.", "BoltzTraP2, band interpolation and Boltzmann transport, 5 runs (20 atoms, 18 bands): from 5 s (60 irreducible k-points) to 42 s (2,370 irreducible k-points) on 4 vCPUs (AMD EPYC), summing to 65 s.", "BoltzTraP2, band interpolation and Boltzmann transport (20 atoms, 18 bands, 6,714 irreducible k-points): 2.8 min on 32 vCPUs (AMD EPYC).", "Together these used 19 vCPU-hours."]}}